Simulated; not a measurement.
{"formula": "La6Ag3N", "space_group": "P2_1/c", "property": "Bader charges", "method": {"name": "r²SCAN, with Bader's analysis of the density", "program": "our DFT code", "known_error": "In our tests on over 100 crystals, our DFT code's and VASP's mean charges of an element differed by 0.01 e in the median, and by about 0.3 e at most, in perchlorates, where our DFT code's match a calculation with all the electrons."}, "notes": ["Sites are numbered by element in the order of the structure's list, and are given only where an element's atoms differ by 0.05 e or more.", "A Bader charge is not an oxidation state: in a salt it's usually smaller, and in an alloy it also counts how the atoms share the space.", "Our own script averages the atoms' charges, and gives any maximum of the density on a bond between two like atoms of a non-metal or metalloid to those atoms.", "Electrons between the atoms, as in an electride, count as an atom's unless the density has a maximum there."], "caution": "The crystal's structure or ground state is in some doubt; see the notes after the results.", "structure": {"cell": {"a": 7.037, "b": 7.889, "c": 12.209, "beta": 119.77}, "sites": [["La", "4e", 0.1424, 0.1566, 0.4485], ["La", "4e", 0.3056, 0.7102, 0.4323], ["La", "4e", 0.4158, 0.0415, 0.2709], ["Ag", "2a", 0, 0, 0], ["Ag", "4e", 0.1762, 0.1099, 0.7493], ["N", "2d", 0.5, 0, 0.5]], "relaxed_in": "r²SCAN", "starting_structure": "a calculated one from the Alexandria database"}, "values": {"mean_charges_e": {"La": 1.07, "Ag": -1.51, "N": -1.86}, "charges_of_unlike_sites_e": {"La1": 1.09, "La2": 1.02, "La3": 1.09, "Ag1": -1.34, "Ag2": -1.6}, "mean_basin_volumes_Å3": {"La": 28.9, "Ag": 35.0, "N": 15.5}}, "ground_state": {"method": "r²SCAN", "program": "our DFT code", "energy_above_hull_meV_per_atom": 76, "magnetic_order": "ferromagnetic", "kind_of_order_is_decided_in_this_method": false}, "notes_on_the_results": {"notes": ["The remaining notes are on the crystal's structure and ground state.", "The magnetic order is undecided, since a rougher run with opposed spins, which are slight within the atomic spheres, ended near or below parallel spins and wasn't followed up. DFT often gives a metal weak moments that the real one lacks, so this one's may not be real."]}, "run_times": {"this_property": ["Our DFT code, r²SCAN single point with Bader charges (20 atoms, 168 k-points, spin-polarised): 4.4 min on 16 vCPUs (Intel Xeon)."]}}